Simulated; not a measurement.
{"formula": "GeAsSe", "space_group": "C2/m", "property": "point defect", "of": {"defect": "Ge vacancy"}, "method": {"name": "HSE06 supercell at one k-point, with the atoms held where r²SCAN+rVV10 left them after a search in PBEsol, and corrected for its size", "program": "VASP 6.6.1, with our DFT code for the band gap and the permittivities, and pydefect 0.10.1 for the correction", "known_error": "This sort of defect wasn't checked systematically, but donors' levels deeper than 0.1 eV were 0.3 eV from measured ones on average, and anion vacancies' 0.5 eV."}, "notes": ["Charges from +2 to −2 were calculated, in a supercell of 48 atoms whose images lie 10.2 Å apart. There, at one mean-value k-point, away from Γ, VASP relaxed 15 defect structures with PBEsol, and then, with r²SCAN+rVV10, the best at each charge that the defect held. A relaxation stops, often at its first step in the second functional, once it is predicted to gain under 4 meV more in the first or 8 meV in the second, and that gain is counted. One that runs out of steps may have up to 50 meV left. The size correction (after Kumagai and Oba) uses a static permittivity of 8.3 to 14.9 by axis."], "caution": "Some of these results are doubtful; see the notes after them.", "values": {"host_band_gap_eV": 1.08, "stable_charges": null, "transition_levels": null}, "structure": {"cell": {"a": 11.511, "b": 3.84, "c": 6.773, "beta": 93.78}, "sites": [["Ge", "4i", 0.0514, 0, 0.2916], ["As", "4i", 0.4003, 0, 0.9192], ["Se", "4i", 0.1454, 0, 0.6151]], "relaxed_in": "r²SCAN+rVV10", "starting_structure": "a calculated one from the Alexandria database"}, "ground_state": {"method": "r²SCAN+rVV10", "program": "our DFT code", "energy_above_hull_meV_per_atom": 59, "magnetic_order": "none"}, "notes_on_the_results": {"notes": ["VASP then ran HSE06 on three of the defect's structures and on the perfect cell, with the atoms held. Those are the states that were stable in r²SCAN or might become so, and the hybrid hasn't tested any other charge. The valence-band top is the perfect cell's highest level, moved by r²SCAN's step from its k-point to the true top, and the gap of 1.1 eV is HSE06's by our DFT code.", "The study in r²SCAN has these doubts. A separate search, for the crystal's doping limits, found this defect lower, with a formation energy at the valence-band top of 5.30 eV at a charge of −4. So which charges are stable isn't settled, nor is any level or energy that this undercuts. Two or more of the vacancy's holes can bond the anions around it in many ways, and the search began from few of those. In our tests on cations' vacancies a wider one lowered some states by over 1 eV, and changed the stable charges of 25 of 38, mostly by adding a positive one low in the gap. So at the charges that hold that many holes the energy may be too high, and a stable charge or a level may be missing or wrong. The hybrid ran only on its structures, so a level beside a charge of 0, −2 and −4 isn't settled here either.", "The defect seems to be neutral at every Fermi level, with no level found in the gap. No positive state was found to be stable in the gap. No negative state was found to be stable in the gap (though the crossing (0/−2) lies only 0.01 eV inside the conduction band).", "Counting from the valence-band top, the study from r²SCAN+rVV10's energies, in the same gap, has (0/−2) at 0.94 eV. Not all of that study's levels are settled.", "At a charge of 0, one Se atom nearby moves 2.2 Å, into the empty site, and then has 1 Se at 2.35 Å and 2 As at 2.52 Å.", "At a charge of 0 it has in effect become Se on Ge's site beside a vacancy of Se. No barrier to that change was calculated, so a plain vacancy may persist, with other levels. Only the nearest neighbours are listed, so longer bonds may be left out.", "The remaining notes are on the crystal's structure and ground state.", "The crystal lies 59 meV per atom above another structure of this formula, a measured one (COD 1524563) in space group Pnna.", "At its size, the gap in r²SCAN+rVV10 is typically 20 to 40% too narrow, by our tests, and can be under half the real one."]}, "run_times": {"this_property": ["Our DFT code, r²SCAN single point, 2 runs (6 atoms): 5 s (60 k-points) and 12 s (288 k-points) on 4 vCPUs (AMD EPYC).", "Our DFT code, r²SCAN single point with band energies (6 atoms, 162 k-points, bands at 235 k-points): 8 s on 16 vCPUs (AMD EPYC).", "Our DFT code, r²SCAN single point with band energies, 3 runs (6 atoms): from 8 s (162 k-points, bands at 15 k-points) to 12 s (162 k-points, bands at 50 k-points) on 4 vCPUs (AMD EPYC), summing to 30 s.", "Our DFT code, HSE06 single point with band energies (6 atoms, 108 k-points, bands at 6 k-points): 99 s on 16 vCPUs (AMD EPYC).", "Our DFT code, r²SCAN DFPT Γ-point phonons, permittivity and Born charges with their ground state (6 atoms, 288 k-points, further k-points of its own for the field's response): 87 s on 16 vCPUs (AMD EPYC).", "pydefect, finite-size charge corrections, 16 runs: 3 s each on 4 vCPUs (AMD EPYC), summing to 48 s.", "Its runs, timed or not, include those on the perfect crystal, and the semilocal search for the defect's structures."]}}